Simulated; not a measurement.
{"formula": "C14H12O2Se", "space_group": "C2/c", "property": "effective masses", "method": {"name": "r²SCAN+rVV10 without spin–orbit coupling or phonons, as the bare bands' conductivity masses, averaged over each edge's carriers at 300 K", "program": "The DFT code and BoltzTraP2 26.3.1"}, "notes": ["A carrier's mass is the harmonic mean over directions.", "The distance to the next band is the least at one k-point, among the states within 0.1 eV of the edge.", "Coordinates of k are in the reciprocal axes of the conventional cell.", "The remaining notes are on the crystal's structure and ground state.", "In a crystal of molecules, the gap in r²SCAN+rVV10 was typically 35 to 45% narrower than by G₀W₀ in our tests."], "values": {"electron_mass_mₑ": 4.1, "electron_masses_by_direction_mₑ": {"at 9° from a": 2.7, "along b": 3.6, "at 9° from the normal to the ab plane": 12}, "electron_density_of_states_mass_mₑ": 6.7, "effective_density_of_conduction_states_at_300_K_per_cm3": 4.4e+20, "conduction_bottom_at": "zone-boundary point k = (0.5, 0.5, −0.5)", "distance_to_the_next_conduction_band_eV": 0.02, "hole_mass_mₑ": 6.6, "hole_masses_by_direction_mₑ": {"at 5° from a": 4.9, "along b": 6.3, "at 5° from the normal to the ab plane": 12}, "hole_density_of_states_mass_mₑ": 7.7, "effective_density_of_valence_states_at_300_K_per_cm3": 5.3e+20, "valence_top_at": "zone-boundary point k = (0.5, 0.5, 0)", "distance_to_the_next_valence_band_eV": 0.0}, "structure": {"cell": {"a": 10.835, "b": 11.367, "c": 9.137, "beta": 93.56}, "sites": [["C", "8f", 0.0144, 0.2078, 0.0287], ["C", "8f", 0.1023, 0.165, 0.5504], ["C", "8f", 0.1262, 0.2083, 0.691], ["C", "8f", 0.1867, 0.0876, 0.494], ["C", "8f", 0.1853, 0.3986, 0.2806], ["C", "8f", 0.2072, 0.444, 0.4215], ["C", "8f", 0.2308, 0.1785, 0.7777], ["H", "8f", 0.0043, 0.2333, 0.3591], ["H", "8f", 0.0832, 0.1361, 0.0367], ["H", "8f", 0.1027, 0.4227, 0.214], ["H", "8f", 0.1415, 0.5045, 0.4655], ["H", "8f", 0.1703, 0.053, 0.3837], ["H", "8f", 0.2472, 0.2137, 0.8871], ["O", "8f", 0.0587, 0.3063, 0.9556], ["Se", "4e", 0, 0.6839, 0.25]], "relaxed_in": "r²SCAN+rVV10", "starting_structure": "a measured one from the Crystallography Open Database"}, "ground_state": {"method": "r²SCAN+rVV10", "program": "dft", "energy_above_hull_meV_per_atom": 254, "magnetic_order": "none"}, "notes_on_the_results": {"on_the_method": {"known_error": "We have no test on crystals of molecules or on bands as narrow as its electrons' and holes', whose masses depend strongly on the functional, and whose real carriers often hop as small polarons."}}, "run_times": {"this_property": ["r²SCAN+rVV10 single point with band energies, 5 runs (58 atoms, 24 k-points): from 11 s (bands at 33 k-points) to 43 s (bands at 261 k-points) on 16 vCPUs (AMD EPYC), summing to 2.4 min.", "BoltzTraP2, band interpolation and Boltzmann transport (58 atoms, 12 bands, 483 irreducible k-points): 4 s on 4 vCPUs (AMD EPYC).", "Together these used 38 vCPU-minutes."]}}